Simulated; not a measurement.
{"material": "P2₁/c La₂Si₂O₇(011), distorted by relaxation, on Fm-3m Rh(110)", "what": "A dielectric film's permittivity, and the inverse capacitance of its ideal interface, calculated in r²SCAN+rVV10", "check_against_measurements": "The interface capacitance from this method failed its check against measurements, so it is only an ideal, abrupt interface's and shouldn't be taken for a real device's. On six measured capacitors it did worse than guessing, being about 60 m²/F too low for two of amorphous Al₂O₃, for which sapphire stood in, and from 7 too low to 9 too high for the others. The permittivities were far better than guessing, but also missed the bars that were set beforehand: the static one through a few crystals with soft modes, and the electronic one narrowly.", "cell": {"method": "Both lattices are from r²SCAN+rVV10 in VASP, and the electrode is strained to fit the film. This is the pair's smallest fit, whose faces needn't be those that would grow. The learned potential PET-MAD, with D3's dispersion, relaxed 32 placings and chose the endings and how the two lie. r²SCAN+rVV10 in our DFT code then relaxed the stack to 0.01 eV/Å, within any symmetry that it nearly had, and with the electrode's last 3 Å held where that potential left it. The DFT runs have no spin. It wasn't searched for unstable modes, and nothing tests whether the two would react.", "film": {"bulk_lattice_lengths_A": [5.424, 8.746, 14.177], "atoms": 132, "thickness_between_outer_atoms_A": 20.8, "plane_at_the_interface_before_relaxing": "2 La"}, "electrode": {"bulk_lattice_lengths_A": [3.795, 3.795, 3.795], "atoms": 64, "thickness_between_outer_atoms_A": 9.1, "plane_at_the_interface_before_relaxing": "8 Rh", "strain_in_the_plane": "+4.0% and +1.1%"}, "shortest_distance_across": "2.15 Å, from the electrode's Rh to the film's O"}, "warnings": ["Some of these results are doubtful; see the notes after them."], "definitions": "The permittivity is along the film's normal. For a film of thickness t, 1/C per area is t/(ε ε₀) plus this one interface's inverse capacitance, and a capacitor's other interface adds its own. t counts from where the film would begin if all its atoms had the density of its middle, and each Å by which that plane is moved into the film adds 11.29/ε m²/F. A negative value only means that the film acts thinner than t. The added oxide thickness is the same quantity in Å of SiO₂. The electrode's imperfect screening is included. A small part of that, the Fermi level's rise within its bands, was worked out from its levels outside the program. Here t counts from 1.09 Å above the electrode's highest atom. Our DFT code's own output counts t from the input's dielectric_boundary, midway between the two sides, and lacks that small part, so it prints another value.", "with_relaxed_ions": {"method": "r²SCAN+rVV10, on 5×2 k-points with 0.15 eV of Gaussian smearing. A charged sheet over the film draws in 3×10¹² electrons per cm², and the values come from a straight line through the potential's change in the film. The ions relax in its field, at 0 K, with the film free along its normal and in shear but clamped in its plane. In a first attempt the gate moved an atom by 0.47 Å, so the stack was relaxed more tightly beforehand. That moved atoms up to 0.02 Å from the structure below, and for these values t counts from 1.09 Å above the highest atom under the film.", "program": "Our DFT code (PAW, 500 eV)", "known_error": "The permittivity was a median of 4% from measurements at room temperature, on 39 crystals, but four of the five measured above 30 came out 18 to 110% too high. The inverse capacitance failed its check, and in trials on about 40 stacks a thicker film, a tighter relaxation or an electrode's finer k-mesh moved it by up to 0.8 m²/F, but for one that then fell into another structure.", "warnings": ["Some of these results are doubtful; see the notes after them."], "why_null": "The gate moved an atom by 0.47 Å, which is no longer a linear response. The atoms fell into another structure under the gate.", "errors_from_the_lines_bend_and_any_leak_alone": {"permittivity": 0.7, "inverse_capacitance_m2_per_F": 0.8}, "static_permittivity": null, "inverse_interface_capacitance_m2_per_F": null, "added_oxide_thickness_A": null, "notes_on_the_results": {"warnings": ["The gate stack's results may be far off because the ions fell into a different structure. Prepare the slab with .relax(escape_saddle=True).", "The gate stack's results may be inaccurate because the permittivity varies by 6.8% near the middle of the film. Use a thicker film of one material."]}}, "with_frozen_ions": {"method": "r²SCAN+rVV10, on 5×2 k-points with 0.15 eV of Gaussian smearing. A charged sheet over the film draws in 3×10¹² electrons per cm², and the values come from a straight line through the potential's change in the film. The ions are frozen.", "program": "Our DFT code (PAW, 500 eV)", "known_error": "The permittivity was 5% too high on average, against 36 measured crystals. This inverse capacitance wasn't compared with measurements. A k-mesh twice as fine moved it by up to 0.3 m²/F on ten electrodes. VASP repeated it within 0.5 on five of the six stacks that had a value in both codes.", "warnings": ["Some of these results are doubtful; see the notes after them."], "why_null": "The inverse capacitance's own estimated error is 1.4 m²/F.", "errors_from_the_lines_bend_and_any_leak_alone": {"permittivity": 0.1, "inverse_capacitance_m2_per_F": 1.0}, "electronic_permittivity": 3.26, "inverse_interface_capacitance_m2_per_F": null, "added_oxide_thickness_A": null, "notes_on_the_results": {"warnings": ["The gate stack's results may be inaccurate because the permittivity varies by 3.5% near the middle of the film. Use a thicker film of one material."]}}, "bulk_crystal": {"method": "The dielectric response of the film's bulk crystal in r²SCAN+rVV10, along the film's normal, at 0 K and in a fixed cell", "program": "our DFT code", "known_error": "Against measurements, the electronic value was 5% too high on average (41 crystals). The static one was a median of 5% off (43), but up to 60% too high where a mode is soft, and over three times too high in rutile.", "warnings": ["Some of these results are doubtful; see the notes after them."], "pressure_at_this_lattice_GPa": -0.1, "static_permittivity": 11.3, "electronic_permittivity": 3.26, "notes_on_the_results": {"warnings": ["The static dielectric tensor may be off by 0.1% because a polar mode is soft. Rerun with .accuracy('high') and without any SCF tolerance, then compare the two tensors."]}}, "structure": {"about": "As relaxed above. The first 132 atoms are the film's.", "cell_in_the_plane_A": [[5.424, 0.0], [-0.094, 15.782]], "symbols": "La La O O O O O La O Si O O Si O Si Si O O O La O O O O La O O O Si Si O Si O O Si O La O O O O O La La La La O O O O O La O Si O O Si O Si Si O O O La O O O O La O O O Si Si O Si O O Si O La O O O O O La La La La O O O O O La O Si O O Si O Si Si O O O La O O O O La O O O Si Si O Si O O Si O La O O O O O La La Rh Rh Rh Rh Rh Rh Rh Rh Rh Rh Rh Rh Rh Rh Rh Rh Rh Rh Rh Rh Rh Rh Rh Rh Rh Rh Rh Rh Rh Rh Rh Rh Rh Rh Rh Rh Rh Rh Rh Rh Rh Rh Rh Rh Rh Rh Rh Rh Rh Rh Rh Rh Rh Rh Rh Rh Rh Rh Rh Rh Rh Rh Rh Rh", "positions_A": "4.33 8.79 37.74; 4.37 2.75 37.56; 2.75 10.44 37.57; 0.10 10.74 37.35; 1.37 2.50 37.50; 4.11 0.73 36.95; 0.70 7.55 37.22; 4.04 12.62 36.55; 2.96 4.31 36.45; 1.51 10.64 36.53; 3.19 7.55 36.21; 0.18 4.42 36.36; 1.54 3.54 36.28; 5.38 14.47 35.85; 1.60 7.79 35.88; 4.14 15.52 35.68; 1.85 12.01 35.76; 2.88 14.50 35.54; 1.39 9.38 35.50; 4.27 5.71 34.90; 1.54 2.88 34.77; 1.12 6.89 34.64; 4.66 12.12 34.50; 4.36 0.67 34.34; 1.36 13.55 33.96; 4.03 9.84 33.36; 2.78 4.76 33.27; 3.94 7.19 33.02; 1.58 3.66 33.34; 4.22 11.44 33.10; 0.21 4.51 33.04; 4.26 0.17 32.80; -0.05 14.89 32.44; 2.87 12.11 32.48; 4.09 8.62 32.30; 2.79 15.16 32.43; 1.46 6.71 32.29; 0.00 11.78 32.08; 1.92 2.68 32.11; 4.51 1.40 31.79; 5.44 8.61 31.40; 2.82 8.69 31.26; 4.11 3.69 31.16; 1.41 0.77 30.98; 4.11 13.53 30.72; 1.41 10.61 30.48; 2.71 5.60 30.34; 0.13 5.74 30.19; 1.05 12.92 29.86; 3.65 11.55 29.65; 0.13 2.53 29.61; 4.08 7.60 29.34; 2.64 15.00 29.28; 1.47 5.68 29.26; 2.72 2.29 29.31; 0.04 15.19 29.20; 1.29 14.17 28.87; 5.37 9.78 28.64; 1.36 2.84 28.60; 4.00 10.63 28.38; 1.70 7.06 28.46; 2.76 9.58 28.31; 1.48 4.42 28.24; 4.16 0.87 27.80; 1.31 13.69 27.32; 1.02 1.96 27.30; 4.52 7.51 27.11; 4.11 11.52 27.01; 1.35 8.61 26.59; 4.06 5.09 26.12; 2.76 -0.14 26.06; 3.81 2.43 25.99; 1.43 14.59 25.97; 4.17 6.68 25.78; 0.06 15.46 25.76; 4.12 11.06 25.46; 5.37 10.04 25.13; 2.79 7.22 25.10; 4.05 3.79 25.16; 2.77 10.26 25.03; 1.45 1.86 25.06; 5.41 7.01 24.78; 1.74 13.69 24.68; 4.37 12.30 24.46; 5.40 3.70 24.24; 2.81 3.83 24.08; 4.03 14.63 23.92; 1.29 11.70 23.57; 4.14 8.72 23.32; 1.41 5.76 23.28; 2.71 0.75 23.14; 0.08 0.81 23.02; 0.90 7.91 22.27; 3.59 6.72 22.45; -0.09 13.47 22.24; 4.07 2.74 22.15; 2.63 9.93 21.83; 1.43 0.82 22.11; 2.40 13.04 21.81; 0.08 10.29 21.79; 1.25 9.20 21.37; 5.31 4.93 21.46; 1.10 13.80 21.18; 3.96 5.80 21.19; 1.54 2.27 21.44; 2.74 4.72 21.23; 1.39 15.41 21.02; 4.03 11.78 20.43; 1.18 8.80 19.75; 0.55 13.26 19.77; 4.32 2.71 19.79; 4.02 6.66 19.81; 1.29 3.80 19.59; 4.27 0.36 18.64; 2.43 10.98 18.92; 3.25 13.56 19.01; 1.24 9.96 18.57; 3.82 1.97 18.46; 5.33 10.86 18.47; 4.11 5.95 18.31; 0.10 5.21 18.24; 2.23 2.02 18.24; 3.72 14.70 18.03; 2.75 5.12 18.15; 1.32 12.70 17.69; 4.68 2.45 17.18; 1.55 9.30 17.11; 4.19 7.10 17.14; 5.00 14.30 17.11; 2.44 14.89 17.03; 1.43 6.99 17.30; 0.83 0.71 16.92; 3.30 12.33 6.00; 4.64 14.30 7.14; 3.30 12.33 8.52; 1.93 14.30 9.83; 3.30 12.34 11.15; 1.94 14.32 12.47; 3.32 12.25 13.87; 2.09 14.28 14.97; 3.33 8.38 6.00; 4.67 10.36 7.14; 3.32 8.39 8.52; 1.96 10.37 9.86; 3.33 8.40 11.12; 1.96 10.34 12.52; 3.30 8.40 13.82; 1.91 10.28 15.15; 3.35 4.44 6.00; 4.69 6.41 7.14; 3.35 4.44 8.52; 1.98 6.42 9.82; 3.35 4.44 11.10; 1.97 6.42 12.36; 3.35 4.48 13.75; 1.93 6.38 14.86; 3.37 0.49 6.00; 4.71 2.47 7.14; 3.37 0.50 8.52; 2.00 2.46 9.84; 3.37 0.48 11.12; 2.00 2.48 12.43; 3.42 0.53 13.84; 2.03 2.56 14.93; 0.59 12.33 6.00; 1.93 14.30 7.14; 0.59 12.33 8.52; 4.64 14.30 9.82; 0.59 12.34 11.14; 4.65 14.28 12.47; 0.64 12.30 13.88; 4.76 14.28 14.97; 0.61 8.38 6.00; 1.95 10.36 7.14; 0.61 8.39 8.52; 4.67 10.37 9.85; 0.61 8.40 11.12; 4.67 10.37 12.46; 0.57 8.39 13.82; 4.65 10.34 15.02; 0.64 4.44 6.00; 1.98 6.41 7.14; 0.63 4.44 8.52; 4.69 6.42 9.83; 0.63 4.44 11.11; 4.69 6.45 12.47; 0.58 4.45 13.79; 4.54 6.43 15.07; 0.66 0.49 6.00; 2.00 2.47 7.14; 0.66 0.50 8.52; 4.72 2.46 9.82; 0.65 0.48 11.11; 4.71 2.45 12.46; 0.69 0.52 13.79; 4.68 2.56 15.03"}, "notes_on_the_results": {"warnings": ["In the film's middle, bonds have changed by 0.04 Å rms and the spacing by +0.2%. So it is no longer quite the named crystal."]}, "run_times": ["structure search with the learned potential PET-MAD and D3 (196 atoms): 616 s on 16 vCPUs (AMD EPYC).", "r²SCAN+rVV10 relaxation of the stack in our DFT code (196 atoms): 1,934 s on 32 vCPUs (AMD EPYC).", "r²SCAN+rVV10 gating of the stack with frozen ions in our DFT code (196 atoms): 1,085 s on 32 vCPUs (AMD EPYC).", "r²SCAN+rVV10 gating of the stack with relaxed ions in our DFT code, 2 runs (196 atoms): 4,860 to 7,555 s each on 60 vCPUs (Intel Xeon).", "r²SCAN+rVV10 dielectric response of the bulk crystal in our DFT code (44 atoms): 197 s on 32 vCPUs (AMD EPYC)."]}